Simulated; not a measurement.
{"what": "The least recoil energy that knocks O off a surface, as in sputtering and in the ion step of plasma atomic layer etching", "surface": "a rearranged form of fluorinated rutile TiO₂(110), with terminal F and bridging F", "kick": "It's given to the O atom, along the outward normal.", "series": "Other records change the material, its ending, the modifier, its coverage, the kicked atoms or the angle.", "method": "Born–Oppenheimer molecular dynamics in plane-wave PAW DFT, with r²SCAN in VASP, a cutoff of 400 eV and no dipole correction. It has Γ alone, Gaussian smearing of 0.08 eV, whose free energy it follows, and the PAW files F, H, O and Ti_pv.", "search": "The kicked atoms are given one common velocity, and the rest start still, at 0 K. Velocity Verlet moves them on VASP's forces, with no thermostat and a time step that keeps each move under about 0.1 Å. As bonds stretch, the electrons are solved again from spin-polarised starts, and a lower state is taken. A trial near the threshold then goes back to about where that state became the lower. The energy that it still gains is added to the outward motion of the kicked atoms and their ligands. A trial ends once the leading atom has turned back, or has come clear, with whatever it carries, by 2.5 Å more than the covalent radii's sum and at least 4 Å, or by 0.8 Å less once it's over the whole slab and pulled by under 0.2 eV/Å. One that does neither in 1.6 ps or 700 steps, or that nears the slab's next image, counts as not leaving. One that is clear counts as leaving if it has energy to spare. That is its kinetic energy along the normal, less the binding that remains and the numerical drift of the total energy, of which a hot molecule, or one with atoms that weren't kicked, is charged only its rise's share. The binding comes from the slab and the fragment calculated apart, each neutral and as it stands. Kicks are tried until one that takes it off and one that doesn't lie within 6%. That assumes that a stronger kick never does less, which can fail where the atom runs into others or can take them with it. Where that seemed likely, a weaker kick was tried too.", "limits": "This is one site and one direction, and counts only the first flight. What leaves is taken to be neutral, and the electrons stay in their lowest state that was found. Their total spin is free to change, which a real flight may be too quick for, and would then cost more. There are no vibrations, which would spread the threshold, and no spin–orbit coupling, which would lower it for a heavy open-shell atom. It isn't the ion energy at which sputtering begins, since an ion passes on only part of its energy, and that has to be turned outwards.", "check_against_measurements": "Three thresholds in r²SCAN were checked against electron-beam damage. A threshold's largest part is the energy to free an atom, which was checked by 24 elements' cohesive energies, without zero-point or spin–orbit terms. In r²SCAN those are a mean of 0.36 eV (6%) off, and the differences between elements 0.51 eV (25%), of which 94% have the right sign. The three thresholds meet the marks that were set beforehand, and those differences miss theirs, of 20%. Neither check has a surface of this sort, so it's unchecked.", "slab": "Ti₃₆F₁₂H₁₂O₇₂, over 115 Å². The slab was cut from the bulk crystal, with 3 trilayers, of which the lowest is held. Some of the top layer's O were each exchanged for two F, at places that were sought with the learned potential PET-MAD and ranked in r²SCAN+rVV10. Its back has split water, which stands in for the crystal below. Binding on this face swings with the number of layers. On the bare slab, split water is bound about 0.1 eV (8%) more strongly than the mean for six and seven layers, and NH₃ within 2% of it. The slab's highest filled level lies in its lower half, about 0.3 eV inside the upper half's gap. The slab's lowest empty level lies in its lower half, about 0.2 eV inside the upper half's gap. This is the ordered form. One in which a few F have changed places with in-plane O is lower by about 0.01 eV for each F. All that, and any count in its name, describes the surface as it was first made. A further search with nothing added, on learned potentials and then in DFT, found a rearranged form, which is the start here. Its energy against the first, in eV a cell, is -0.50 in r²SCAN+rVV10, -1.44 in RPBE and -0.67 in rev-vdW-DF2. Back bonds broken: 5 Ti–O and 2 Ti–F. New ones: 1 Ti–F and 2 Ti–O. Some F has gone into the slab, down to 3.2 Å under its top cation. A real surface needn't have this form. Its lattice is r²SCAN+rVV10's, from our DFT code. Its free atoms were relaxed in r²SCAN in VASP, to a largest force of 0.04 eV/Å.", "threshold_in_r²SCAN": {"eV": 12.3, "between_eV": [12.02, 12.68], "found": "as the middle of those two kicks, to within 2.7%", "the_O_leaves_just_above_it_as": "O", "ratio_to_the_frozen_removal_energy": 1.4}, "the_kicked_atoms": {"about": "In r²SCAN, before the kick. Bonds are judged by distance, up to 1.25 times the covalent radii's sum, but none is counted between a compound's cations, and only one for an H on a non-metal. Bader's charges scatter by about 0.1 e between like atoms.", "kicked_mass_Da": 16.0, "depth_of_the_O_under_the_highest_atom_Å": 2.21, "bonds_to_the_rest_Å": {"O–Ti": [1.81, 1.82]}, "Bader_charges_e": {"the_kicked_O": -0.99, "mean_of_the_atoms_that_hold_it": {"Ti": 2.33}}, "the_slab's_gap_on_these_k_points_eV": 2.22}, "frozen_removal_energy": {"about": "The energy to take the kicked atoms far away with every atom frozen, theirs and the slab's, as single points on the r²SCAN structure. The slab and the free atoms are each neutral, and each the lowest that a few starting spins led to. The other methods start from r²SCAN's electronic states, and only rVV10 has long-range dispersion. Nothing relaxes, so it's more than a desorption energy.", "eV": {"r²SCAN": 8.84, "r²SCAN+rVV10": 8.94, "PBEsol": 9.49, "RPBE": 8.21, "HSE06": 8.25}, "the_methods": "agree that it costs energy", "spread_eV": 1.28, "spread_%_of_r²SCAN's": 14.5, "moments_in_r²SCAN_μB": {"free O": 2, "the slab that is left": 0.08}}, "trials_in_r²SCAN": [{"kick_eV": 12.02, "outcome": "the O turned back", "after_fs": 241, "steps_calculated": 134, "highest_rise_Å": 4.58, "drift_of_the_total_energy_%_of_the_kick": 0.7}, {"kick_eV": 12.68, "outcome": "O leaves", "after_fs": 82, "steps_calculated": 55, "highest_rise_Å": 4.84, "kinetic_energy_along_the_normal_eV": 0.88, "binding_that_remains_eV": 0.11, "spare_eV": 0.67, "gained_by_changes_of_spin_state_eV": 0.02, "drift_of_the_total_energy_%_of_the_kick": 0.8}], "the_slowest_flight_that_left": {"about": "In r²SCAN, after the kick of 12.68 eV. The rise, the kinetic energy and the pull are along the normal, for the centre of mass of the kicked atoms with any ligands that hung on them, less any that have broken away. Their moment is that within the PAW spheres, which hold only part of it.", "columns": ["fs", "rise_Å", "kinetic_energy_eV", "the_cell's_potential_energy_eV", "pull_back_eV_per_Å", "moment_μB"], "rows": [[4.43, 0.54, 11.46, 1.22, 3.79, 0.0], [9.23, 1.07, 8.91, 3.64, 5.77, 0.0], [13.86, 1.51, 6.4, 5.86, 4.46, 0.72], [20.48, 2.04, 4.45, 7.39, 3.15, 1.0], [28.44, 2.57, 3.05, 8.44, 2.17, 1.23], [36.29, 3.01, 2.25, 9.16, 1.48, 1.34], [47.3, 3.54, 1.62, 9.83, 0.95, 1.39], [60.07, 4.06, 1.2, 10.25, 0.65, 1.39], [74.57, 4.58, 0.94, 9.71, 0.32, 1.42]], "hardest_pull_eV_per_Å": 6.54, "at_a_rise_of_Å": 1.34, "as_O_comes_clear": {"angle_from_the_normal_deg": 17, "kinetic_energy_of_its_sideways_motion_eV": 0.08, "kinetic_energy_of_the_slab_eV": 2.49, "largest_move_of_an_atom_of_the_slab_Å": 1.27}}, "least_energy_of_a_particle_that_could_give_the_kick": {"about": "By the kinematics of one elastic head-on collision, from the r²SCAN threshold. They hold only for one direct hit from behind the atom, as by an electron that has crossed a thin foil, and aren't thresholds for a plasma's ions.", "an_ion_eV": {"He": 19.3, "Ne": 12.5, "Ar": 15.1, "Kr": 22.9, "Xe": 31.9}, "an_electron_keV": 83.3}, "tests_of_the_method": {"The frozen removal energy in r²SCAN on a shifted 2×2 mesh": {"eV": 8.86, "difference_eV": 0.02, "difference_%": 0.3}}, "structure": {"about": "In Å, with atoms counted from 0.", "cell": [[10.972, 0.0, 0.0], [3.312, 10.46, 0.0], [0.0, 0.0, 26.4]], "symbols": ["O", "O", "O", "O", "O", "O", "H", "H", "H", "H", "H", "H", "H", "H", "H", "H", "H", "H", "O", "O", "O", "O", "O", "O", "Ti", "Ti", "Ti", "Ti", "Ti", "Ti", "Ti", "Ti", "Ti", "Ti", "Ti", "Ti", "O", "O", "O", "O", "O", "O", "O", "O", "O", "O", "O", "O", "O", "O", "O", "O", "O", "O", "O", "O", "O", "O", "O", "O", "Ti", "Ti", "Ti", "Ti", "Ti", "Ti", "Ti", "Ti", "Ti", "Ti", "Ti", "Ti", "O", "O", "O", "O", "O", "O", "O", "O", "O", "O", "O", "O", "O", "O", "O", "O", "O", "O", "O", "O", "O", "Ti", "Ti", "Ti", "Ti", "Ti", "Ti", "Ti", "Ti", "Ti", "Ti", "Ti", "Ti", "O", "F", "F", "O", "O", "O", "O", "O", "F", "F", "F", "O", "F", "O", "O", "O", "F", "O", "F", "O", "F", "F", "F", "F", "O", "O", "O"], "positions": [[9.626, 6.812, 2.391], [3.415, 10.298, 2.391], [4.865, 3.325, 2.391], [2.484, 1.582, 2.391], [7.245, 5.068, 2.391], [12.007, 8.555, 2.391], [0.694, 0.504, 2.0], [5.455, 3.991, 2.0], [10.216, 7.477, 2.0], [3.074, 2.247, 2.0], [7.836, 5.734, 2.0], [12.597, 9.221, 2.0], [7.132, 10.228, 2.433], [8.581, 3.255, 2.433], [2.371, 6.741, 2.433], [10.962, 4.998, 2.433], [4.751, 8.485, 2.433], [6.2, 1.511, 2.433], [7.608, 9.588, 3.001], [9.057, 2.615, 3.001], [2.846, 6.102, 3.001], [11.438, 4.358, 3.001], [5.227, 7.845, 3.001], [6.676, 0.872, 3.001], [0.0, 0.0, 4.27], [4.761, 3.487, 4.27], [9.523, 6.973, 4.27], [2.381, 1.743, 4.27], [7.142, 5.23, 4.27], [11.903, 8.717, 4.27], [10.247, 3.487, 4.27], [4.037, 6.974, 4.27], [5.486, 0.0, 4.27], [6.417, 8.717, 4.27], [7.867, 1.743, 4.27], [1.656, 5.23, 4.27], [11.413, 1.895, 4.27], [5.202, 5.382, 4.27], [9.964, 8.869, 4.27], [2.822, 3.639, 4.27], [7.583, 7.125, 4.27], [9.032, 0.152, 4.27], [4.321, 1.591, 4.27], [9.082, 5.078, 4.27], [2.871, 8.565, 4.27], [5.252, 10.308, 4.27], [6.701, 3.335, 4.27], [11.463, 6.821, 4.27], [7.608, 9.588, 5.538], [9.057, 2.615, 5.538], [2.846, 6.102, 5.538], [11.438, 4.358, 5.538], [5.227, 7.845, 5.538], [6.676, 0.872, 5.538], [3.353, 10.45, 6.298], [4.793, 3.467, 6.294], [9.537, 6.943, 6.307], [2.406, 1.722, 6.307], [7.174, 5.207, 6.318], [11.925, 8.696, 6.289], [7.646, 9.588, 7.616], [9.08, 2.588, 7.635], [2.88, 6.079, 7.527], [11.449, 4.326, 7.572], [5.276, 7.822, 7.536], [6.715, 0.838, 7.496], [1.197, 0.822, 7.665], [6.041, 4.363, 7.535], [10.7, 7.772, 7.47], [3.586, 2.597, 7.458], [8.349, 6.09, 7.719], [13.172, 9.591, 7.487], [4.777, 1.011, 7.586], [9.521, 4.49, 7.59], [3.307, 7.971, 7.561], [5.671, 9.714, 7.549], [7.137, 2.741, 7.57], [11.909, 6.24, 7.559], [11.022, 2.454, 7.543], [4.798, 5.934, 7.535], [9.578, 9.435, 7.543], [2.428, 4.195, 7.532], [7.174, 7.666, 7.509], [8.634, 0.699, 7.504], [4.755, 3.491, 8.845], [9.552, 6.995, 8.879], [2.399, 1.733, 8.87], [7.14, 5.23, 8.882], [11.932, 8.707, 8.819], [7.537, 9.451, 9.472], [2.89, 6.065, 9.545], [11.495, 4.341, 9.531], [5.274, 7.796, 9.558], [3.352, 10.424, 11.073], [4.788, 3.41, 10.679], [9.542, 6.873, 11.003], [2.416, 1.696, 10.784], [7.142, 5.16, 11.046], [12.011, 8.647, 10.585], [10.129, 3.319, 10.905], [4.125, 6.923, 10.763], [8.134, 11.535, 12.734], [6.577, 8.756, 10.765], [7.793, 1.605, 11.088], [1.653, 5.157, 10.733], [4.335, 1.574, 10.778], [2.799, 1.449, 12.705], [10.09, 8.827, 10.924], [9.106, 2.549, 9.55], [5.205, 5.352, 10.933], [3.297, 10.451, 8.856], [2.895, 8.503, 10.878], [9.879, 11.406, 12.261], [11.44, 4.346, 12.065], [5.232, 7.824, 12.066], [3.356, 10.367, 12.838], [1.937, -0.216, 10.83], [9.625, 7.014, 12.769], [0.476, 1.866, 10.95], [12.312, 10.503, 10.981], [2.823, 3.622, 10.909], [6.855, 0.883, 9.476], [9.017, 2.551, 12.085], [8.222, 13.451, 12.746], [7.617, 7.125, 10.937], [2.871, 6.085, 12.055], [7.538, 9.704, 12.213], [8.121, 11.238, 14.469], [7.2, 5.131, 12.81], [11.532, 6.803, 10.884], [9.123, 5.053, 10.871], [6.723, 3.3, 10.806]], "held_atoms": [0, 1, 2, 3, 4, 5, 6, 7, 8, 9, 10, 11, 12, 13, 14, 15, 16, 17, 18, 19, 20, 21, 22, 23, 24, 25, 26, 27, 28, 29, 30, 31, 32, 33, 34, 35, 36, 37, 38, 39, 40, 41, 42, 43, 44, 45, 46, 47, 48, 49, 50, 51, 52, 53], "kicked_atoms": [112], "direction_of_the_kick": [0, 0, 1], "moves_of_over_0.2_Å_by_the_end_of_the_trial_at_12.68_eV": {"Ti 101": [-0.17, 0.08, 0.74], "Ti 103": [0.24, 0.1, -0.23], "O 112": [-0.21, 0.45, 4.84], "O 119": [-0.11, -0.01, 0.2], "F 123": [0.31, -0.11, 0.42], "F 126": [0.25, 0.09, 0.06], "F 127": [-1.2, -0.26, 0.32]}}, "run_times": ["r²SCAN relaxation in VASP (132 atoms): 1,087 s on 32 vCPUs (AMD EPYC).", "single point in VASP (r²SCAN), 5 runs (131 to 132 atoms): 82 to 9,158 s each on 32 vCPUs (AMD EPYC).", "single points of a free atom or molecule in VASP, in several spin states (r²SCAN) (1 atoms): 37 s on 16 vCPUs (AMD EPYC).", "a leg of a r²SCAN trajectory in VASP, 16 runs (132 atoms): 4,622 to 11,027 s each on 32 vCPUs (AMD EPYC, Intel Xeon).", "single points in VASP (r²SCAN, r²SCAN+rVV10, PBEsol, RPBE), 2 runs (131 to 132 atoms): 196 to 694 s each on 32 vCPUs (AMD EPYC).", "single points of a free atom or molecule in VASP, in several spin states (r²SCAN, r²SCAN+rVV10, PBEsol, RPBE) (1 atoms): 45 s on 16 vCPUs (AMD EPYC).", "r²SCAN single point in VASP, with Bader's charges by critic2 (132 atoms): 182 s on 32 vCPUs (Intel Xeon).", "single points in VASP (r²SCAN, HSE06), 2 runs (131 to 132 atoms): 1,322 to 6,387 s each on 32 vCPUs (AMD EPYC).", "single points of a free atom or molecule in VASP, in several spin states (r²SCAN, HSE06) (1 atoms): 55 s on 16 vCPUs (AMD EPYC)."]}